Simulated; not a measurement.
{"formula": "Sr2ZnSbN", "space_group": "P2_1/m", "property": "spin–orbit splittings at the band edges", "method": {"name": "r²SCAN with spin–orbit coupling", "program": "dft", "known_error": "In our tests on 11 semiconductors with no atom heavier than tellurium, r²SCAN's split-off energies were typically 5% under the measured ones (in Carrier and Wei, arXiv:cond-mat/0403409), while its gaps are usually too narrow, and its spin splittings have had only one test against measurement (Sakano et al., arXiv:1205.3005)."}, "notes": ["The bands, and so the gap, were made self-consistent with spin–orbit coupling, with no atom moved.", "The crystal has an inversion, which with time reversal keeps every level twofold, so no band's spins are split.", "Coordinates of k are in the reciprocal axes of the conventional cell.", "The remaining notes are on the crystal's structure and ground state.", "Without spin–orbit coupling, a narrow gap in r²SCAN+rVV10 of a compound of Sb, Te, Hg or Tl can be too wide as well as too narrow."], "values": {"r²SCAN_gap_without_the_coupling_eV": 0.69, "r²SCAN_gap_with_the_coupling_eV": 0.67, "valence_top_at": "Γ", "conduction_bottom_at": "near k = (0.32, 0.5, −0.26)", "valence_spin_splitting_meV": 0, "valence_spin_splitting_coefficient_α_eV_Å": 0, "conduction_spin_splitting_meV": 0, "conduction_spin_splitting_coefficient_α_eV_Å": 0}, "structure": {"cell": {"a": 7.07, "b": 4.183, "c": 8.773, "beta": 108.41}, "sites": [["Sr", "2e", 0.1887, 0.25, 0.3686], ["Sr", "2e", 0.1959, 0.25, 0.9686], ["Zn", "2e", 0.5505, 0.25, 0.7585], ["Sb", "2e", 0.6801, 0.25, 0.3012], ["N", "2e", 0.8326, 0.25, 0.8318]], "relaxed_in": "r²SCAN+rVV10", "starting_structure": "a calculated one from the Alexandria database"}, "ground_state": {"method": "r²SCAN+rVV10", "program": "dft", "energy_above_hull_meV_per_atom": 0, "magnetic_order": "none"}, "notes_on_the_results": {"notes": ["Without the coupling, neither edge is a threefold level that lies clear of the other bands, so no split-off energy is given."]}, "run_times": {"this_property": ["r²SCAN single point, 2 runs (10 atoms): 11 s (36 k-points) and 33 s (144 k-points) on 4 vCPUs.", "r²SCAN single point with band energies (10 atoms, 96 k-points, bands at 155 k-points): 15 s on 16 vCPUs (Intel Xeon).", "r²SCAN single point with band energies, 2 runs (10 atoms, 96 k-points): 23 s (bands at 15 k-points) and 24 s (bands at 10 k-points) on 4 vCPUs (Intel Xeon).", "r²SCAN+SOC single point with band energies (10 atoms, 60 k-points, with a search for the band edges): 5.1 min on 16 vCPUs (Intel Xeon).", "Together these used 91 vCPU-minutes."]}}